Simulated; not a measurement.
{"formula": "Rb2CeSnS4", "space_group": "P2/m", "property": "refractive index and optical absorption", "method": {"name": "r²SCAN+rVV10 by independent particles, moved to HSE06's gap, without excitons, local fields, phonons or spin–orbit coupling", "program": "dft", "known_error": "In our tests on 54 crystals with direct gaps over 1.2 eV, it missed the refractive index measured below the gap by 3% on average, while Abbe numbers were about a quarter too high, and absorption near the edge was often only half the measured."}, "notes": ["The onsets share the error of HSE06's gap. In our three tests on gaps that end in an empty f level, HSE06 without spin–orbit coupling lay 0 to 1.1 eV above the measured optical gap.", "Coordinates of k are in the reciprocal axes of the conventional cell.", "The remaining notes are on the crystal's structure and ground state.", "r²SCAN leaves the 4f electron of trivalent Ce at the Fermi level, which can make an insulator a metal. A partly filled 4f shell has several states in r²SCAN, and a calculation can end in one that is up to 0.1 eV per atom above the lowest.", "The ground state's two gaps alone don't show whether spin–orbit coupling has inverted the bands.", "With spin–orbit coupling a gap in r²SCAN+rVV10 is usually too narrow, unless the bands are inverted, so it needn't be nearer the real one than the gap without."], "caution": "Some of these results are doubtful; see the notes after them.", "values": {"refractive_index_at_long_wavelengths": 2.66, "electronic_permittivity": 7.15, "refractive_index_at_589_nm": 2.17, "refractive_index_at_589_nm_by_polarisation": {"along a": 1.67, "perpendicular to the ab plane": 2.41, "along b": 2.42}, "birefringence_at_long_wavelengths": 0.738, "birefringence_at_589_nm": 0.744, "abbe_number": null, "onset_of_direct_absorption_at_1_per_μm_eV": 1.07, "onset_above_band_gap_eV": 0.16, "onset_of_direct_absorption_at_10_per_μm_eV": 1.5, "direct_absorption_at_589_nm_per_μm": 4.5, "efficiency_of_an_ideal_solar_cell_0.5_μm_thick_by_direct_absorption_percent": 24.6}, "structure": {"cell": {"a": 7.29, "b": 4.16, "c": 7.836, "beta": 107.29}, "sites": [["Rb", "1a", 0, 0, 0], ["Rb", "1e", 0.5, 0.5, 0], ["Ce", "1f", 0, 0.5, 0.5], ["Sn", "1g", 0.5, 0, 0.5], ["S", "2m", 0.2222, 0, 0.6938], ["S", "2n", 0.2516, 0.5, 0.3057]], "relaxed_in": "r²SCAN+rVV10", "starting_structure": "a calculated one from the Alexandria database"}, "ground_state": {"method": "r²SCAN+rVV10", "program": "dft", "energy_above_hull_meV_per_atom": 63, "magnetic_order": "none"}, "notes_on_the_results": {"notes": ["Every transition is moved up by 0.60 eV, which makes the least direct gap 0.91 eV, as in HSE06. That is also its band gap.", "The transition across r²SCAN+rVV10's least direct gap, at the zone-boundary point k = (0, 0.5, 0.5), is forbidden or nearly so: its Kane energy 2|p|²/m is under 0.01 eV. The first transition at that point whose mean Kane energy is 1 eV or more lies 2.65 eV higher.", "Some polarisation reaches 1 per μm at 1.02 eV, and at 1.53 eV all of them do, a spread of 0.52 eV. The first polarisation lies along b and the last perpendicular to the ab plane, 90° apart.", "Up to 8 eV, the mean ε₂, smoothed by 0.1 eV, has 5 peaks, of which the lowest in energy and the most prominent are 5.8 at 1.6 eV, 7.0 at 4.0 eV, 7.5 at 6.3 eV and 4.8 at 7.8 eV.", "Light of 589 nm lies above the direct gap, so the index there is the real part of a complex one, which we haven't tested and which can change fast with the wavelength. The mean index rises by 0.6668 from 656 to 486 nm, for an Abbe number of 1.8, which doesn't count, since the crystal absorbs at or near those wavelengths.", "The mean indices, the absorption, its onsets and the efficiency are from n and k averaged over the three principal polarisations, whose permittivities are the eigenvalues of the complex tensor. The electronic permittivity is the mean of those eigenvalues in the static limit, and so needn't be the mean index squared. At 589 nm the three polarisations have indices of 1.67, 2.41 and 2.42, and coefficients 4πk/λ of 12, 0.11 and 1.4 per μm. The onsets that are given for single polarisations are for linear ones, which needn't be these. Where the polarisations differ much, a real film or powder can be far from their mean, depending on its grains' size and orientation.", "Sunlight (AM1.5G) offers 52.1 mA/cm² above the band gap of 0.91 eV, of which a film 500 nm thick on a mirror, with no reflection at its front, absorbs 43.0. With only the radiative loss of a perfect absorber with that gap, a film's efficiency would be 24.6%. That is as uncertain as the absorption near the edge.", "The shift exceeds the gap that it corrects, so the strength of the absorption near the edge is uncertain. r²SCAN+rVV10 misplaces the f levels of Ce, so the transitions from or to them are unreliable.", "Spin–orbit coupling, which is left out, narrows the least direct gap by 0.09 eV, and may move the onsets by as much.", "The remaining notes are on the crystal's structure and ground state.", "In r²SCAN+rVV10, a gap as narrow as this crystal's is often half the real one, or less.", "Its Ce comes out tetravalent, with no moment, which is doubtful in a compound without N, O, F or Cl: in our tests Ce was trivalent in all 30 such compounds that had a gap and a measured structure, though most of their formulas ask for that. So the real crystal, if it exists, may have moments on Ce, and then a narrower gap or none, whatever the method's usual error."]}, "run_times": {"this_property": ["HSE06 single point with band energies, 2 runs (8 atoms, 72 k-points): 2.3 min (bands at 5 k-points) and 3.9 min (bands at 7 k-points) on 16 vCPUs (Intel Xeon).", "HSE06 single point (8 atoms, 72 k-points): 2.1 min on 16 vCPUs (Intel Xeon).", "r²SCAN+rVV10 single point with independent-particle optics (8 atoms, 140 k-points, 70-point k-mesh for the optics, 87 bands, k·p interpolation between the k-points): 54 s on 4 vCPUs (Intel Xeon).", "r²SCAN+rVV10 single point with independent-particle optics (8 atoms, 140 k-points, 1 k-point for the optics, 23 empty bands): 43 s on 4 vCPUs (Intel Xeon).", "Together these used 2.3 vCPU-hours."]}}